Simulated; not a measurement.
{"formula": "C12H12N2O6", "space_group": "P-1", "property": "phonon spectrum", "method": {"name": "harmonic phonons by finite displacements in r²SCAN+rVV10", "program": "The DFT code for the forces and phonopy 4.13 for the dynamical matrices, with our own scripts for the force constants, their interpolation and the sums", "known_error": "In our tests of r²SCAN on insulators without moments, the highest optical frequency at Γ, without any longitudinal shift, was typically 1.3% from the measured one (91 crystals) and the entropy at 298 K 1.2% (62), with nine in ten within about 6 and 4%, but one soft polar mode was 30% too low. Those tests had phonopy's usual interpolation, and not this one, which hasn't been tested against measurement. It's least sure for the softest sound waves, which it can make too stiff or too soft, and so for the displacements, above all in layers, chains or molecules."}, "notes": ["The force constants are from frozen waves at 8 distinct wavevectors, on a superlattice that is at least 7 Å across. One further wave was calculated apart, and the interpolation doesn't use it.", "The LO–TO splitting is from Born charges and ε∞ found by perturbation theory with r²SCAN.", "The sums over the modes are given whether or not the crystal survives to each temperature, and leave out anharmonicity and thermal expansion.", "The low modes, which move whole molecules or free atoms against one another, weren't tested against measurement.", "An instability between the calculated wavevectors could be missed, as could a weak one to a uniform strain.", "The Debye temperature is that of a Debye spectrum with the same mean frequency, and can lie far from the usual one, which rests on the sound waves.", "Wavevectors q are in the reciprocal axes of the conventional cell.", "The remaining notes are on the crystal's structure and ground state.", "In a crystal of molecules, the gap in r²SCAN+rVV10 was typically 35 to 45% narrower than by G₀W₀ in our tests."], "caution": "Some of these results are doubtful; see the notes after them.", "values": {"has_imaginary_modes": null, "highest_frequency_cm-1": 3239, "optical_frequencies_at_gamma_cm-1": [62, 67, 83, 88, 91, 100, 106, 109, 113, 125, 132, 133, 144, 154, 173, 215, 250, 256, 328, 404, 416, 448, 488, 505, 524, 530, 533, 560, 584, 593, 631, 636, 724, 749, 757, 787, 818, 841, 852, 861, 868, 875, 892, 941, 946, 992, 1006, 1022, 1025, 1036, 1041, 1051, 1055, 1058, 1062, 1117, 1123, 1177, 1178, 1249, 1274, 1274, 1305, 1311, 1363, 1399, 1399, 1448, 1458, 1485, 1497, 1521, 1522, 1570, 1572, 1651, 1652, 1668, 1671, 1727, 1743, 2557, 2637, 3056, 3108, 3172, 3173, 3197, 3202, 3208, 3208, 3237, 3239], "frequencies_at_zone_boundary_cm-1": {"q = (0, 0, 1/2)": [19, 28, 44, 56, 63, 74, 90, 94, 100, 103, 106, 110, 112, 128, 133, 148, 160, 197, 211, 242, 255, 339, 410, 412, 455, 488, 506, 521, 533, 533, 565, 576, 601, 633, 634, 726, 749, 757, 790, 811, 841, 852, 869, 875, 878, 884, 942, 943, 993, 1007, 1021, 1027, 1038, 1038, 1052, 1054, 1059, 1063, 1116, 1127, 1177, 1179, 1271, 1274, 1277, 1304, 1313, 1368, 1399, 1399, 1440, 1466, 1491, 1498, 1512, 1526, 1573, 1575, 1652, 1652, 1670, 1705, 1735, 1740, 2602, 2659, 3056, 3120, 3172, 3173, 3197, 3202, 3208, 3208, 3237, 3239], "q = (0, 1/2, 0)": [29, 42, 60, 64, 65, 69, 79, 94, 95, 104, 106, 109, 117, 129, 138, 144, 155, 200, 204, 242, 257, 333, 408, 412, 455, 488, 501, 529, 529, 538, 566, 578, 596, 635, 636, 724, 748, 759, 788, 812, 841, 852, 870, 872, 876, 886, 939, 946, 992, 1007, 1022, 1026, 1037, 1039, 1053, 1057, 1059, 1063, 1116, 1125, 1176, 1180, 1250, 1274, 1275, 1304, 1311, 1366, 1394, 1404, 1445, 1463, 1491, 1494, 1511, 1526, 1572, 1572, 1654, 1655, 1664, 1680, 1735, 1738, 2615, 2631, 3056, 3126, 3172, 3174, 3197, 3202, 3208, 3208, 3237, 3239], "q = (0, 1/2, 1/2)": [35, 37, 51, 51, 64, 66, 72, 89, 102, 103, 121, 122, 127, 129, 136, 148, 148, 172, 221, 240, 261, 332, 403, 417, 447, 488, 506, 524, 529, 538, 559, 588, 596, 632, 635, 726, 747, 759, 790, 817, 841, 852, 860, 868, 876, 895, 942, 942, 993, 1006, 1021, 1026, 1036, 1041, 1052, 1055, 1060, 1061, 1117, 1124, 1177, 1181, 1259, 1268, 1284, 1307, 1311, 1361, 1395, 1403, 1442, 1464, 1488, 1500, 1521, 1521, 1572, 1576, 1652, 1654, 1673, 1685, 1740, 1744, 2555, 2665, 3056, 3137, 3172, 3174, 3198, 3202, 3208, 3208, 3237, 3239], "q = (1/2, 1/2, 1/2)": [35, 48, 63, 76, 76, 100, 107, 112, 118, 122, 125, 129, 133, 149, 154, 165, 170, 173, 216, 243, 255, 331, 415, 420, 449, 503, 505, 526, 536, 542, 560, 586, 586, 631, 635, 723, 751, 762, 810, 811, 837, 851, 866, 872, 881, 898, 943, 972, 997, 1010, 1020, 1030, 1036, 1044, 1055, 1058, 1071, 1075, 1118, 1121, 1173, 1178, 1243, 1272, 1273, 1307, 1311, 1350, 1396, 1399, 1438, 1442, 1481, 1491, 1510, 1517, 1565, 1567, 1643, 1654, 1661, 1666, 1718, 1742, 2552, 2595, 3056, 3095, 3172, 3173, 3196, 3202, 3206, 3208, 3238, 3239], "q = (1/2, 0, 0)": [52, 68, 75, 77, 79, 94, 101, 108, 114, 118, 123, 130, 138, 142, 152, 165, 168, 175, 215, 242, 258, 332, 416, 419, 448, 503, 504, 526, 537, 543, 559, 584, 590, 629, 636, 723, 750, 764, 809, 813, 837, 852, 866, 873, 880, 895, 954, 956, 1004, 1010, 1022, 1027, 1036, 1044, 1055, 1057, 1073, 1075, 1118, 1121, 1172, 1179, 1242, 1266, 1278, 1308, 1311, 1349, 1395, 1400, 1437, 1443, 1480, 1491, 1512, 1517, 1566, 1568, 1644, 1654, 1664, 1664, 1717, 1742, 2552, 2597, 3056, 3095, 3172, 3173, 3196, 3202, 3206, 3208, 3238, 3239], "q = (1/2, 0, 1/2)": [55, 64, 76, 77, 81, 86, 105, 108, 110, 113, 116, 125, 146, 149, 154, 157, 169, 198, 203, 246, 255, 328, 412, 422, 454, 499, 504, 531, 537, 541, 562, 574, 593, 631, 634, 723, 753, 762, 809, 817, 837, 851, 869, 871, 873, 899, 943, 971, 996, 1011, 1020, 1029, 1038, 1042, 1050, 1062, 1072, 1076, 1118, 1120, 1173, 1178, 1239, 1275, 1275, 1305, 1311, 1347, 1394, 1401, 1435, 1449, 1482, 1491, 1506, 1518, 1565, 1567, 1643, 1653, 1664, 1664, 1722, 1738, 2565, 2583, 3056, 3094, 3172, 3173, 3196, 3202, 3206, 3208, 3238, 3239], "q = (1/2, 1/2, 0)": [60, 62, 76, 76, 79, 86, 90, 104, 110, 113, 117, 125, 137, 147, 157, 167, 171, 196, 212, 243, 257, 329, 412, 423, 454, 502, 505, 524, 539, 540, 563, 575, 593, 631, 633, 723, 754, 761, 806, 816, 837, 852, 867, 872, 873, 902, 953, 957, 1004, 1011, 1021, 1027, 1038, 1042, 1050, 1062, 1072, 1075, 1118, 1121, 1174, 1177, 1240, 1274, 1275, 1305, 1312, 1347, 1396, 1399, 1436, 1446, 1484, 1488, 1509, 1518, 1567, 1568, 1644, 1654, 1661, 1666, 1722, 1738, 2564, 2584, 3056, 3096, 3172, 3173, 3196, 3202, 3206, 3207, 3238, 3239]}, "dispersion_cm-1": {"(ζ, 0, 0)": {"ζ = 0": [0, 0, 0, 62, 71, 83, 88, 91, 102, 109, 110, 114, 125, 132, 133, 144, 154, "…", 3202, 3208, 3208, 3237, 3239], "ζ = 1/4*": [44, 56, 66, 75, 80, 85, 95, 103, 106, 117, 120, 127, 130, 132, 143, "…", 3202, 3207, 3208, 3237, 3239], "ζ = 1/2": [52, 68, 75, 77, 79, 94, 101, 108, 113, 118, 123, 130, 138, 142, 152, "…", 3202, 3206, 3208, 3238, 3239]}, "(0, ζ, 0)": {"ζ = 0": [0, 0, 0, 62, 67, 83, 88, 91, 102, 107, 109, 117, 128, 132, 133, 144, 154, "…", 3202, 3208, 3208, 3237, 3239], "ζ = 1/4*": [17, 33, 46, 57, 64, 77, 83, 96, 98, 101, 107, 119, 124, 131, 133, "…", 3202, 3208, 3208, 3237, 3239], "ζ = 1/2": [29, 42, 60, 64, 65, 69, 79, 95, 95, 104, 106, 109, 117, 129, 138, "…", 3202, 3208, 3208, 3237, 3239]}, "(0, 0, ζ)": {"ζ = 0": [0, 0, 0, 62, 67, 83, 88, 91, 100, 106, 109, 113, 125, 132, 133, 144, 154, "…", 3202, 3208, 3208, 3237, 3239], "ζ = 1/4*": [11, 27, 41, 52, 65, 73, 86, 98, 102, 107, 108, 113, 119, 125, 132, "…", 3202, 3208, 3208, 3237, 3239], "ζ = 1/2": [19, 28, 44, 56, 63, 74, 90, 95, 100, 103, 106, 110, 112, 128, 133, "…", 3202, 3208, 3208, 3237, 3239]}}, "density_of_states": {"bin_width_cm-1": 200, "percent_of_modes": [19, 4, 11, 6, 11, 14, 8, 9, 6, 0, 0, 0, 1, 1, 0, 5, 5]}, "mean_frequency_cm-1": 1099, "mean_frequency_by_element_cm-1": {"C": 880, "H": 1674, "O": 492, "N": 777}, "debye_temperature_of_the_mean_frequency_K": 2108, "widest_gap_cm-1": 800, "branch_groups": [{"branches": 19, "range_cm-1": [0, 221], "kinetic_energy_percent": {"O": 43, "C": 42}}, {"branches": 2, "range_cm-1": [238, 264], "kinetic_energy_percent": {"C": 41, "O": 28, "N": 20, "H": 11}}, {"branches": 1, "range_cm-1": [328, 347], "kinetic_energy_percent": {"O": 82, "C": 10}}, {"branches": 2, "range_cm-1": [403, 423], "kinetic_energy_percent": {"C": 56, "H": 22, "N": 21}}, {"branches": 1, "range_cm-1": [447, 455], "kinetic_energy_percent": {"O": 81, "C": 11}}, {"branches": 2, "range_cm-1": [488, 507], "kinetic_energy_percent": {"C": 47, "O": 41}}, {"branches": 3, "range_cm-1": [521, 544], "kinetic_energy_percent": {"C": 49, "O": 23, "H": 23}}, {"branches": 1, "range_cm-1": [559, 566], "kinetic_energy_percent": {"O": 51, "C": 38}}, {"branches": 2, "range_cm-1": [574, 601], "kinetic_energy_percent": {"C": 51, "O": 42}}, {"branches": 2, "range_cm-1": [629, 636], "kinetic_energy_percent": {"C": 69, "N": 14}}, {"branches": 1, "range_cm-1": [723, 727], "kinetic_energy_percent": {"O": 68, "C": 23}}, {"branches": 2, "range_cm-1": [747, 764], "kinetic_energy_percent": {"C": 64, "H": 24, "N": 10}}, {"branches": 2, "range_cm-1": [787, 819], "kinetic_energy_percent": {"H": 65, "C": 33}}, {"branches": 1, "range_cm-1": [837, 841], "kinetic_energy_percent": {"C": 88, "O": 11}}, {"branches": 1, "range_cm-1": [851, 853], "kinetic_energy_percent": {"O": 63, "C": 26}}, {"branches": 4, "range_cm-1": [860, 902], "kinetic_energy_percent": {"H": 42, "C": 40, "O": 13}}, {"branches": 2, "range_cm-1": [939, 972], "kinetic_energy_percent": {"H": 78, "C": 16}}, {"branches": 2, "range_cm-1": [991, 1011], "kinetic_energy_percent": {"H": 51, "C": 33, "N": 15}}, {"branches": 4, "range_cm-1": [1020, 1044], "kinetic_energy_percent": {"H": 60, "C": 30}}, {"branches": 4, "range_cm-1": [1050, 1076], "kinetic_energy_percent": {"H": 68, "C": 28}}, {"branches": 2, "range_cm-1": [1116, 1127], "kinetic_energy_percent": {"H": 64, "C": 25, "N": 10}}, {"branches": 2, "range_cm-1": [1172, 1181], "kinetic_energy_percent": {"H": 90}}, {"branches": 3, "range_cm-1": [1239, 1290], "kinetic_energy_percent": {"H": 50, "C": 27, "O": 18}}, {"branches": 2, "range_cm-1": [1304, 1313], "kinetic_energy_percent": {"C": 61, "N": 22, "H": 16}}, {"branches": 1, "range_cm-1": [1347, 1368], "kinetic_energy_percent": {"C": 49, "O": 29, "H": 21}}, {"branches": 2, "range_cm-1": [1394, 1404], "kinetic_energy_percent": {"H": 47, "C": 46}}, {"branches": 2, "range_cm-1": [1435, 1466], "kinetic_energy_percent": {"C": 49, "H": 36, "O": 14}}, {"branches": 2, "range_cm-1": [1480, 1500], "kinetic_energy_percent": {"H": 47, "C": 45}}, {"branches": 2, "range_cm-1": [1506, 1526], "kinetic_energy_percent": {"H": 62, "C": 30}}, {"branches": 2, "range_cm-1": [1565, 1576], "kinetic_energy_percent": {"C": 79, "H": 15}}, {"branches": 4, "range_cm-1": [1643, 1707], "kinetic_energy_percent": {"C": 57, "H": 30, "N": 11}}, {"branches": 2, "range_cm-1": [1717, 1751], "kinetic_energy_percent": {"C": 63, "O": 31}}, {"branches": 2, "range_cm-1": [2551, 2668], "kinetic_energy_percent": {"H": 91}}, {"branches": 1, "range_cm-1": [3054, 3056], "kinetic_energy_percent": {"H": 91}}, {"branches": 1, "range_cm-1": [3094, 3152], "kinetic_energy_percent": {"H": 92}}, {"branches": 2, "range_cm-1": [3172, 3174], "kinetic_energy_percent": {"H": 92}}, {"branches": 4, "range_cm-1": [3196, 3208], "kinetic_energy_percent": {"H": 92}}, {"branches": 2, "range_cm-1": [3237, 3239], "kinetic_energy_percent": {"H": 91}}], "zero_point_energy_meV_per_atom": 204.4, "vibrational_free_energy_meV_per_atom": {"50 K": 204, "100 K": 203, "200 K": 197, "298 K": 188, "600 K": 141, "1000 K": 42}, "vibrational_entropy_J_per_K_mol_atoms": {"50 K": 1.3, "100 K": 3.6, "200 K": 7.4, "298 K": 10.6, "600 K": 19.2, "1000 K": 28.2}, "isochoric_heat_capacity_J_per_K_mol_atoms": {"50 K": 2.4, "100 K": 4.3, "200 K": 6.8, "298 K": 9.3, "600 K": 15.5, "1000 K": 19.6}, "isochoric_specific_heat_at_298_K_J_per_g_K": 1.06, "mean_on_site_force_constant_N_per_m": {"C": 832, "H": 225, "O": 462, "N": 833}, "rms_displacement_along_one_axis_at_298_K_Å": null, "rms_displacement_along_one_axis_at_0_K_Å": null, "rms_displacement_by_axis_at_298_K_Å": null}, "structure": {"cell": {"a": 3.586, "b": 9.036, "c": 9.81, "alpha": 109.11, "beta": 98.96, "gamma": 100.36}, "sites": [["C", "2i", 0.0176, 0.2161, 0.2135], ["C", "2i", 0.0303, 0.5106, 0.7101], ["C", "2i", 0.0879, 0.3687, 0.3259], ["C", "2i", 0.1637, 0.81, 0.9294], ["C", "2i", 0.2909, 0.6848, 0.9647], ["C", "2i", 0.4686, 0.071, 0.5633], ["H", "2i", 0.0104, 0.6113, 0.3674], ["H", "2i", 0.1088, 0.1197, 0.2421], ["H", "2i", 0.2335, 0.3896, 0.4378], ["H", "2i", 0.2199, 0.9258, 0.0185], ["H", "2i", 0.315, 0.4475, 0.8741], ["H", "2i", 0.4437, 0.8386, 0.2236], ["O", "2i", 0.3147, 0.1726, 0.5401], ["O", "2i", 0.4, 0.9339, 0.3066], ["O", "2i", 0.4726, 0.6986, 0.0922], ["N", "2i", 0.2133, 0.539, 0.8508]], "relaxed_in": "r²SCAN+rVV10", "starting_structure": "a measured one from the Crystallography Open Database"}, "ground_state": {"method": "r²SCAN+rVV10", "program": "dft", "energy_above_hull_meV_per_atom": 186, "magnetic_order": "none"}, "notes_on_the_results": {"notes": ["For the interpolation, each force constant, apart from the dipoles' part, which is summed by Ewald's method, is shared among its pair's periodic images, with weights that fall as the seventh power of their distance, and the shares are then adjusted to meet Born and Huang's conditions of rotational invariance and zero stress. That leaves the modes at the superlattice's own wavevectors as they were calculated.", "Calculated apart, the lowest mode is 24 cm⁻¹ at q = (1/4, 1/4, −1/4), where the interpolation gives 34.", "The mode of 19 cm⁻¹ at q = (0, 0, 1/2) is within the calculation's noise of zero, and so might be imaginary.", "The optical frequencies at Γ are without the shift of the longitudinal modes, which takes none above the highest.", "The zone's boundary is listed only where a wave doubles the cell. The softest mode there has 49% of its kinetic energy on C and 39% on O. H moves furthest.", "A mode at Γ or on the zone's boundary is too soft, beside the calculation's noise, to be sure of its frequency or that it's real, so the displacements are unsettled and may be far off, and the sums at 50 to 200 K are less sure than the rest.", "The dispersion's lines are in the reciprocal axes of the conventional cell, and run from Γ up to the wave that doubles the primitive cell. A point with * is interpolated, which is least sure for the lowest branches, and can make a real mode imaginary, or an imaginary one real. At ζ = 0 the longitudinal modes have their shift for that direction. On a superlattice under 10 Å across, a low mode with * can be off by half or more, as one was in our test of HfVGe. Only the lowest and the highest modes are listed, and … stands for the rest.", "The remaining notes are on the crystal's structure and ground state.", "Its volume ends 8% smaller than in the measured structure from which it began. The calculation leaves out thermal and zero-point expansion."]}, "run_times": {"this_property": ["r²SCAN+rVV10 single point, 482 runs: from 5 s (32 atoms, 96 k-points) to 82 s (64 atoms, 48 k-points) on 16 vCPUs, summing to 2.7 h.", "r²SCAN DFPT permittivity and Born charges with their ground state (32 atoms, 60 k-points, further k-points of its own for the field's response): 10 s on 16 vCPUs (AMD EPYC).", "phonopy, phonon spectrum and thermal properties from given force constants (32 atoms): 26 s on 4 vCPUs (AMD EPYC).", "phonopy, phonon spectrum and thermal properties from given force constants (32 atoms): 4.7 min on 1 vCPU (Intel Xeon).", "phonopy, phonon density of states from given force constants (32 atoms): 96 s on 1 vCPU (Intel Xeon).", "phonopy, phonon dispersion from given force constants (32 atoms): 2 s on 1 vCPU (Intel Xeon).", "Together these used 43 vCPU-hours."]}}